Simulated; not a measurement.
{"step": "CH3C(CH2)N* → CH3C(CH)N* + H*", "face": "Mo₃Si(110)", "about": "Part of a network of reactions for the thermal atomic layer deposition of Mo3Si on itself. The slab was cut from the crystal at rev-vdW-DF2's lattice (a = 4.891 Å), and is 6.7 Å thick, with its lowest 44% of atoms held and Si outermost. In rev-vdW-DF2 it had the lowest surface energy of 15 endings of 5 low-index faces that aren't polar, each in its smallest cell, at chemical potentials midway between those of the film's equilibria with its two neighbouring solids. In rev-vdW-DF2's tests of this slab with Cl, CO and an adatom, a finer k-mesh than the energies' moved an energy of adsorption by up to 0.008 eV (0.5%), a wider cell (where the site was the same) by 0.005 eV (0.3%), and more held layers by 0.05 eV (3.1%), where the percentages are of those energies' mean size.", "method": "Plane-wave PAW DFT in our DFT code. rev-vdW-DF2 made the structures and vibrations, from starts that learned potentials proposed, and r²SCAN+rVV10, optB88-vdW and RPBE are single points on those structures. optB88-vdW is close kin to rev-vdW-DF2, so their agreement shows little, and RPBE has no dispersion, so it binds large fragments too weakly. A star marks what is adsorbed. Each fragment is alone in its cell on a clean face, where a film that grows is crowded and rough. Energies are electronic, with no zero-point energy unless they say so. The slab is Mo48Si24, with its lowest 32 atoms held, in a cell of 1.35 nm² by 22.5 Å, with a dipole correction. Its k-mesh is 2×2 shifted for structures and 3×3 shifted for energies, which are extrapolated from a Gaussian smearing of 0.2 eV. Each energy had a search for lower electronic states. rev-vdW-DF2's also tested for a magnet, and the other methods have spin only where it found one. Wavenumbers are with the slab held still, so by the reduced mass the stretch of a bond to one of its atoms is too low, by up to about half where that atom is much the lighter. Reactants and products are each at their lowest found, and apart, from runs that aren't among those timed here. Atoms count as bonded within 1.22 times the sum of their covalent radii plus 0.1 Å, and hollows of different stacking aren't told apart.", "search": "The learned potential PET-MAD began 18 scans and 40 guesses with the bonds half made, and refined the lowest, which it also tried at 24 other places. Another learned potential climbed from 32 copies of the lowest tops. DFT tried 2 of the lowest paths, and a lower one may exist. Moves between sites and conformers are taken to be faster than the step. One calculator jumped between all these structures, which is the likely cause of any warning on its trajectory's energy.", "known_errors": ["Against 15 barriers of small molecules on Ru, Rh, Ir and NiAl, derived from measurements (three are those of functionals that match molecular beams, one of them RPBE), the mean absolute error was 0.41 eV (46% of the mean size) in rev-vdW-DF2, 0.50 (55%) in r²SCAN+rVV10, 0.35 (39%) in optB88-vdW and 0.16 (18%) in RPBE. On average rev-vdW-DF2 put the 7 from the gas 0.56 eV (77%) too low, the 5 splittings on the surface 0.29 eV (31%) too low and the 3 recombinations 0.28 eV (22%) too high. In rev-vdW-DF2, 29 differences between them of over 0.2 eV (0.87 on average) were 58% off, and 86% had the right sign. So rev-vdW-DF2 missed our pass mark (0.2 eV and 25%, with differences under 50% off and 85% right in sign). RPBE met it. Trends between faces are barely tested. No measured case had a halogen, a precursor or a large ligand, or was on Mo or a silicide.", "A random 162 steps were searched again on PET-MAD alone, about three times as hard and from another seed. In rev-vdW-DF2 its top was over 0.1 eV lower (about 14% of a typical barrier) in 24, and that much higher in 11. Only 10 of the lower ones were converged saddles that lead to the products, and those were at most 0.5 eV lower.", "As a test of the program alone, VASP made r²SCAN+rVV10 single points on the same structures for 1099 steps of smaller fragments without spin. Its barriers differed from our DFT code's by a mean 0.004 eV (0.6% of their mean size), and by at most 0.03."], "outcome": "The top is a saddle that was converged on DFT's forces, with a negative curvature along its mode. DFT relaxations from its two sides gave the structures before and after it. Those could stop at 0.05 eV/Å, so either may be a shelf and no true minimum.", "top_above_the_reactants_eV": {"rev-vdW-DF2": 0.89, "r²SCAN+rVV10": 0.94, "optB88-vdW": 0.99, "RPBE": 0.98, "range": "0.10 eV, 11% of their mean size (0.10 eV without RPBE)"}, "reaction_energy_eV": {"rev-vdW-DF2": 0.11, "r²SCAN+rVV10": 0.07, "optB88-vdW": 0.18, "RPBE": 0.23, "range": "0.16 eV, 108% of their mean size (0.11 eV without RPBE)", "signs": "agree"}, "rates": {"about": "By transition-state theory, at kT/h over the highest in free energy of the top and the two sides, with no tunnelling, diffusion or count of equivalent paths. Where two fragments meet, a constant is per site, and is to be multiplied by both coverages. The adsorbate's atoms vibrate harmonically on a rigid slab, with imaginary modes and those under 50 cm⁻¹ raised to that, which understates the entropy of what is loosely bound.", "°C": [200, 300, 400], "forward": {"rev-vdW-DF2_zero_point_change_to_the_top_eV": -0.14, "rev-vdW-DF2_prefactor_over_the_top_at_300_°C_per_s": "5.6e+12", "log10_rate_constant_per_s": {"rev-vdW-DF2": [4.7, 6.2, 7.2], "r²SCAN+rVV10": [4.2, 5.8, 6.9], "optB88-vdW": [3.7, 5.3, 6.5], "RPBE": [3.8, 5.4, 6.5], "range": [1.0, 0.9, 0.7], "range_without_RPBE": [1.0, 0.9, 0.7]}}, "backward": {"rev-vdW-DF2_zero_point_change_to_the_top_eV": -0.05, "rev-vdW-DF2_prefactor_over_the_top_at_300_°C_per_s": "7.2e+12", "log10_rate_constant_per_s": {"rev-vdW-DF2": [5.0, 6.4, 7.4], "r²SCAN+rVV10": [4.1, 5.7, 6.8], "optB88-vdW": [4.7, 6.2, 7.2], "RPBE": [5.3, 6.7, 7.6], "range": [1.2, 1.0, 0.8], "range_without_RPBE": [0.9, 0.7, 0.6]}}}, "in_rev-vdW-DF2": {"apart": {"CH3C(CH2)N*": "C to 1 Si; C to 1 Mo; N to 2 Mo and 1 Si", "CH3C(CH)N*": "C to 1 Mo and 1 Si; C to 1 Mo; N to 2 Mo and 1 Si", "H*": "H to 3 Mo"}, "along_the_path": {"before": {"eV_against_the_top_on_the_structures_mesh": -0.77, "parting_C1–H3_Å": 1.1, "bonded": "C to 1 Si; C to 1 Mo; N to 2 Mo and 1 Si"}, "top": {"eV_against_the_top_on_the_structures_mesh": 0.0, "parting_C1–H3_Å": 1.42, "bonded": "C to 1 Mo and 1 Si; H to 1 Mo; C to 1 Mo; N to 2 Mo and 1 Si"}, "after": {"eV_against_the_top_on_the_structures_mesh": -0.74, "parting_C1–H3_Å": 2.46, "bonded": "C to 1 Mo and 1 Si; H to 3 Mo; C to 1 Mo; N to 2 Mo and 1 Si"}}, "at_the_top": {"bonds_to_the_slab_Å": {"C1–Si(s)": [1.91], "C1–Mo(s)": [2.3], "H3–Mo(s)": [1.83], "C4–Mo(s)": [2.21], "N9–Si(s)": [1.82], "N9–Mo(s)": [2.07, 2.34]}, "own_bonds_Å": {"C1–H2": 1.1, "C1–C4": 1.46, "C4–C5": 1.5, "C5–H6": 1.1, "C5–H7": 1.1, "C5–H8": 1.1, "C4–N9": 1.41}, "bader_charge_e": -1.92, "bader_charges_e": {"C1": -0.77, "H2": 0.07, "H3": -0.08, "C4": 0.25, "C5": 0.04, "H6": 0.02, "H7": 0.02, "H8": 0.02, "N9": -1.49}, "work_function_eV": {"clean": 4.7, "with_it": 4.27}, "d_band_centre_of_the_bonded_atoms_when_clean_eV": -0.28, "largest_move_of_a_slab_atom_Å": 0.2, "wavenumbers_cm-1": "840i 140 174 220 279 327 370 421 504 573 659 744 856 948 965 1007 1038 1211 1284 1355 1417 1427 1573 2919 2980 3007 3025", "structure_Å": "C1 0.00 0.00 1.36; H2 0.43 0.68 2.11; H3 -0.20 1.10 0.48; C4 -1.28 -0.63 1.66; C5 -2.11 -0.30 2.87; H6 -1.99 0.75 3.15; H7 -3.17 -0.49 2.67; H8 -1.80 -0.93 3.72; N9 -1.56 -1.80 0.93; Mo(s) -1.47 0.12 -0.41; Si(s) 1.12 -0.84 0.06; Mo(s) -0.61 -2.90 -0.54; Si(s) -3.10 -2.10 0.00"}}, "run_times": ["a search for a fragment's poses with the learned potential PET-MAD (81 atoms): 803 s on 16 vCPUs (Intel Xeon).", "a search for a step's saddles with the learned potential PET-MAD (81 atoms): 974 s on 16 vCPUs (Intel Xeon).", "rev-vdW-DF2 search for a saddle and its ends in our DFT code, with the learned potential PET-MAD choosing the steps (81 atoms): 1,002 s on 16 vCPUs (Intel Xeon).", "rev-vdW-DF2 relaxation of a slab in our DFT code (72 atoms): 31 s on 16 vCPUs (AMD EPYC).", "rev-vdW-DF2 single point on a slab in our DFT code, with a search for lower electronic states, 3 runs (72 to 81 atoms): 19 to 462 s each on 16 vCPUs (AMD EPYC, Intel Xeon).", "r²SCAN+rVV10 single point on a slab in our DFT code, with a search for lower electronic states, 2 runs (72 to 81 atoms): 95 to 1,699 s each on 16 vCPUs (AMD EPYC, Intel Xeon).", "optB88-vdW single point on a slab in our DFT code, with a search for lower electronic states, 2 runs (72 to 81 atoms): 30 to 77 s each on 16 vCPUs (AMD EPYC).", "RPBE single point on a slab in our DFT code, with a search for lower electronic states, 2 runs (72 to 81 atoms): 39 to 93 s each on 16 vCPUs (AMD EPYC, Intel Xeon).", "searches for saddles and their ends with a learned potential, and not DFT (81 atoms): 23 s on one shared H100.", "rev-vdW-DF2 force constants of an adsorbate by finite differences in our DFT code, 2 runs (81 atoms): 423 to 685 s each on 16 vCPUs (AMD EPYC, Intel Xeon)."]}